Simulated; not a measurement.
{"formula": "Sc2Cu2Si3", "space_group": "Cmcm", "property": "plasma frequency and Fermi velocity", "method": {"name": "r²SCAN", "program": "The DFT code and BoltzTraP2 26.3.1", "known_error": "In our tests on 28 metals, its plasma frequencies missed the measured ones by 13% in the median and were mostly too high, most of all in the magnets Fe and FeSn, at 1.7 and 2.6 times the measured."}, "notes": ["BoltzTraP2 interpolated the bands from 1122 irreducible k-points. The sums over the Fermi surface are at 300 K, without spin–orbit coupling. The plasma frequency is Drude's, unscreened. All electrons are taken to have one mean free path λ, which isn't calculated. Correlations that make electrons heavier are left out."], "values": {"plasma_frequency_eV": 2.9, "rms_fermi_velocity_1e5_m_per_s": 4.45, "resistivity_times_mean_free_path_1e-16_ohm_m2": 28.0, "lowest_plasma_frequency_eV": 1.97, "highest_plasma_frequency_eV": 3.35, "resistivity_times_mean_free_path_along_best_axis_1e-16_ohm_m2": 20.7, "resistivity_times_mean_free_path_along_worst_axis_1e-16_ohm_m2": 52.8}, "structure": {"cell": {"a": 3.957, "b": 16.859, "c": 6.431}, "sites": [["Sc", "4c", 0, 0.0498, 0.25], ["Sc", "4c", 0, 0.845, 0.25], ["Cu", "8f", 0, 0.3078, 0.5566], ["Si", "4c", 0, 0.2228, 0.25], ["Si", "8f", 0, 0.4369, 0.0673]], "relaxed_in": "r²SCAN", "starting_structure": "a calculated one from the Alexandria database"}, "ground_state": {"method": "r²SCAN", "program": "dft", "energy_above_hull_meV_per_atom": 2, "magnetic_order": "none"}, "notes_on_the_results": {"notes": ["The plasma frequency is 3.35 eV along c, 3.18 along a and 1.97 along b, with a root mean square of 2.90. On their own k-mesh, these sums have 0.25 states per eV and atom at the Fermi level.", "The resistivity times λ is 20.7 × 10⁻¹⁶ Ω m² along c, 25.2 along a and 52.8 along b, with a harmonic mean of 28.0."]}, "run_times": {"this_property": ["r²SCAN single point with band energies, 4 runs (14 atoms, 240 k-points): from 22 s (bands at 80 k-points) to 44 s (bands at 186 k-points) on 4 vCPUs, summing to 2.3 min.", "r²SCAN single point with band energies, 2 runs (14 atoms, 240 k-points): 3 s (bands at 320 k-points) and 4 s (bands at 1,122 k-points) on one H100 GPU.", "r²SCAN single point with band energies (14 atoms, 240 k-points, bands at 436 k-points): 40 s on 16 vCPUs (Intel Xeon).", "BoltzTraP2, band interpolation and Boltzmann transport, 4 runs (14 atoms, 5 bands): from 3 s (80 irreducible k-points) to 8 s (1,122 irreducible k-points) on 4 vCPUs (Intel Xeon), summing to 18 s.", "Together these used 21 vCPU-minutes and 7 s of an H100."]}}